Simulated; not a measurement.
{"material": "amorphous Sn₀.₇Ta₀.₃O₂.₁₅ on GaN", "family": "amorphous insulators on GaN and silicon carbide", "design": {"channel": "GaN", "host": "Sn", "guest": "Ta", "share": 0.3, "nitrogen": 0}, "what": "one periodic stack of amorphous Sn₀.₇Ta₀.₃O₂.₁₅ and GaN(0001), with two interfaces", "formula": "Ga120Sn24Ta10H18N120O82", "method": "Quenched from the melt with the learned potential PET-MAD, and partly relaxed in r²SCAN with the channel's inner planes held. The barriers use this stack's line-up, HSE06 edges for the channel, and dielectric-dependent PBE0 edges for the vibrating glass. The channel is two mirrored halves, whose backs are capped with hydrogen and face each other across a gap.", "check_against_measurements": {"summary": "Barriers for holes were compared with 18 photoemission values from three groups, mostly of simple oxides on GaN. A change of insulator within one group's values was 0.63 eV off, against 1.03 eV for predicting no change, but among the metal oxides alone it was hardly better than predicting no change. Barriers for electrons failed the same check (1.6 eV off, no better than no change), and oxynitrides, the interface's own dipole and the other properties are unchecked.", "properties": {"barrier for holes": {"bar": "missed, with an error in a change of 0.63 eV, where 0.5 was allowed and predicting no change gives 1.03", "least_change_taken_as_resolved": "0.65 eV"}}, "failed": {"barrier for electrons": "an error in a change of 1.63 eV, against a bar of 0.50 and 1.60 for predicting no change"}}, "known_limit": "Against 12 measured cases on GaN and SiC, ten of this method's conduction edges were within about 0.8 eV, as often high as low. MgO's was about 3 eV too low, and that of an oxide of Al and Ti 1.5 eV too high. So a change in the barrier for electrons between insulators was no better than predicting none.", "caveats": ["By our own rule, a cell is partly crystallised if its cations' strongest Bragg peak is over half a perfect crystal's. Glassy ones have 0.15 to 0.4 of it, and some lie between.", "The hybrid's gaps of these glasses can miss those of real films by about 2 eV either way. Silica's is 9.9 eV against a measured 8.9 (Afanas'ev and Stesmans, 2000), and MgO's barriers on GaN are 2.3 eV for holes and 0.1 for electrons, against a measured 1.2 and 2.8 (Supardan and colleagues, 2019)."], "quench_ps": 13.8, "partly_crystallised": false, "strongest_bragg_peak_of_the_cations": 0.287, "barriers_ev": {"electrons": -0.14, "holes": 1.114}, "r2scan_gap_at_one_k_point_ev": 1.779, "largest_force_left_ev_angstrom": 0.078, "structure_from_learned_potential": {"lattice_angstrom": [[9.567, 5.524, 0.0], [-9.567, 5.524, 0.0], [0.0, 0.0, 47.287]], "sites_fractional": [["Ga", 0.0045, 0.5025, 0.5932], ["Ga", 0.1752, 0.8342, 0.5939], ["Ga", 0.0044, 0.0032, 0.5923], ["Ga", 0.1717, 0.3346, 0.5923], ["Ga", 0.34, 0.6679, 0.5935], ["Ga", 0.341, 0.1681, 0.5948], ["Ga", 0.5058, 0.5012, 0.5937], ["Ga", 0.6727, 0.8344, 0.5936], ["Ga", 0.5049, 0.999, 0.5935], ["Ga", 0.6696, 0.3311, 0.5933], ["Ga", 0.8383, 0.6683, 0.5941], ["Ga", 0.8379, 0.1677, 0.5932], ["N", 0.1721, 0.6662, 0.5798], ["N", 0.3382, 0.0009, 0.58], ["N", 0.1747, 0.1672, 0.5799], ["N", 0.3383, 0.5015, 0.5798], ["N", 0.5062, 0.834, 0.5797], ["N", 0.5047, 0.3339, 0.58], ["N", 0.6734, 0.6688, 0.5797], ["N", 0.8357, 0.0011, 0.5792], ["N", 0.6702, 0.1651, 0.5795], ["N", 0.8353, 0.5005, 0.5803], ["N", 0.0073, 0.8353, 0.5805], ["N", 0.0037, 0.3361, 0.5794], ["Ga", 0.1675, 0.6665, 0.5386], ["Ga", 0.3338, 0.0002, 0.5389], ["Ga", 0.1682, 0.1665, 0.5386], ["Ga", 0.3342, 0.5005, 0.5386], ["Ga", 0.5011, 0.8337, 0.5386], ["Ga", 0.5004, 0.3333, 0.5388], ["Ga", 0.6677, 0.667, 0.5387], ["Ga", 0.833, 1.0, 0.5383], ["Ga", 0.667, 0.1661, 0.5385], ["Ga", 0.8333, 0.5001, 0.5388], ["Ga", 0.0011, 0.8334, 0.5389], ["Ga", 0.0002, 0.3337, 0.5385], ["N", 0.0, 0.5, 0.5249], ["N", 0.1667, 0.8333, 0.5249], ["N", 0.0, 0.0, 0.5249], ["N", 0.1667, 0.3333, 0.5249], ["N", 0.3333, 0.6667, 0.5249], ["N", 0.3333, 0.1667, 0.5249], ["N", 0.5, 0.5, 0.5249], ["N", 0.6667, 0.8333, 0.5249], ["N", 0.5, 0.0, 0.5249], ["N", 0.6667, 0.3333, 0.5249], ["N", 0.8333, 0.6667, 0.5249], ["N", 0.8333, 0.1667, 0.5249], ["Ga", 0.0, 0.5, 0.4835], ["Ga", 0.1667, 0.8333, 0.4835], ["Ga", 0.0, 0.0, 0.4835], ["Ga", 0.1667, 0.3333, 0.4835], ["Ga", 0.3333, 0.6667, 0.4835], ["Ga", 0.3333, 0.1667, 0.4835], ["Ga", 0.5, 0.5, 0.4835], ["Ga", 0.6667, 0.8333, 0.4835], ["Ga", 0.5, 0.0, 0.4835], ["Ga", 0.6667, 0.3333, 0.4835], ["Ga", 0.8333, 0.6667, 0.4835], ["Ga", 0.8333, 0.1667, 0.4835], ["N", 0.1667, 0.6667, 0.47], ["N", 0.3333, 1.0, 0.47], ["N", 0.1667, 0.1667, 0.47], ["N", 0.3333, 0.5, 0.47], ["N", 0.5, 0.8333, 0.47], ["N", 0.5, 0.3333, 0.47], ["N", 0.6667, 0.6667, 0.47], ["N", 0.8333, 1.0, 0.47], ["N", 0.6667, 0.1667, 0.47], ["N", 0.8333, 0.5, 0.47], ["N", 0.0, 0.8333, 0.47], ["N", 1.0, 0.3333, 0.47], ["Ga", 0.1667, 0.6667, 0.4286], ["Ga", 0.3333, 1.0, 0.4286], ["Ga", 0.1667, 0.1667, 0.4286], ["Ga", 0.3333, 0.5, 0.4286], ["Ga", 0.5, 0.8333, 0.4286], ["Ga", 0.5, 0.3333, 0.4286], ["Ga", 0.6667, 0.6667, 0.4286], ["Ga", 0.8333, 1.0, 0.4286], ["Ga", 0.6667, 0.1667, 0.4286], ["Ga", 0.8333, 0.5, 0.4286], ["Ga", 0.0, 0.8333, 0.4286], ["Ga", 1.0, 0.3333, 0.4286], ["N", 0.0, 0.5, 0.415], ["N", 0.1667, 0.8333, 0.415], ["N", 0.0, 0.0, 0.415], ["N", 0.1667, 0.3333, 0.415], ["N", 0.3333, 0.6667, 0.415], ["N", 0.3333, 0.1667, 0.415], ["N", 0.5, 0.5, 0.415], ["N", 0.6667, 0.8333, 0.415], ["N", 0.5, 0.0, 0.415], ["N", 0.6667, 0.3333, 0.415], ["N", 0.8333, 0.6667, 0.415], ["N", 0.8333, 0.1667, 0.415], ["Ga", 0.0, 0.5, 0.3736], ["Ga", 0.1667, 0.8333, 0.3736], ["Ga", 0.0, 0.0, 0.3736], ["Ga", 0.1667, 0.3333, 0.3736], ["Ga", 0.3333, 0.6667, 0.3736], ["Ga", 0.3333, 0.1667, 0.3736], ["Ga", 0.5, 0.5, 0.3736], ["Ga", 0.6667, 0.8333, 0.3736], ["Ga", 0.5, 0.0, 0.3736], ["Ga", 0.6667, 0.3333, 0.3736], ["Ga", 0.8333, 0.6667, 0.3736], ["Ga", 0.8333, 0.1667, 0.3736], ["N", 0.1667, 0.6667, 0.3601], ["N", 0.3333, 1.0, 0.3601], ["N", 0.1667, 0.1667, 0.3601], ["N", 0.3333, 0.5, 0.3601], ["N", 0.5, 0.8333, 0.3601], ["N", 0.5, 0.3333, 0.3601], ["N", 0.6667, 0.6667, 0.3601], ["N", 0.8333, 1.0, 0.3601], ["N", 0.6667, 0.1667, 0.3601], ["N", 0.8333, 0.5, 0.3601], ["N", 0.0, 0.8333, 0.3601], ["N", 1.0, 0.3333, 0.3601], ["H", 0.3333, 1.0, 0.3385], ["H", 0.1667, 0.1667, 0.3385], ["H", 0.3333, 0.5, 0.3385], ["H", 0.5, 0.8333, 0.3385], ["H", 0.6667, 0.6667, 0.3385], ["H", 0.6667, 0.1667, 0.3385], ["H", 0.8333, 0.5, 0.3385], ["H", 0.0, 0.8333, 0.3385], ["H", 1.0, 0.3333, 0.3385], ["Ga", 0.9933, 0.497, 0.0012], ["Ga", 0.1642, 0.8304, 0.0015], ["Ga", 0.9966, 0.9987, 0.0017], ["Ga", 0.1633, 0.3305, 0.9993], ["Ga", 0.3252, 0.6619, 0.998], ["Ga", 0.3253, 0.1625, 0.0005], ["Ga", 0.4971, 0.4993, 0.0003], ["Ga", 0.6684, 0.8354, 0.9974], ["Ga", 0.4945, 0.998, 0.0002], ["Ga", 0.6561, 0.3295, 0.0003], ["Ga", 0.8252, 0.6611, 0.0008], ["Ga", 0.8302, 0.1655, 0.0004], ["N", 0.1626, 0.6629, 0.0137], ["N", 0.3285, 0.9973, 0.0147], ["N", 0.1622, 0.1653, 0.0144], ["N", 0.3299, 0.5001, 0.013], ["N", 0.4954, 0.8292, 0.0113], ["N", 0.4915, 0.3306, 0.0142], ["N", 0.6617, 0.6679, 0.0137], ["N", 0.8304, 0.0001, 0.014], ["N", 0.663, 0.1652, 0.0135], ["N", 0.8254, 0.4944, 0.0142], ["N", 0.9945, 0.8284, 0.0135], ["N", 0.9973, 0.332, 0.0136], ["Ga", 0.1669, 0.6661, 0.0549], ["Ga", 0.3331, 0.0, 0.0552], ["Ga", 0.1666, 0.167, 0.0551], ["Ga", 0.333, 0.5003, 0.0543], ["Ga", 0.4996, 0.8323, 0.0536], ["Ga", 0.4989, 0.3331, 0.055], ["Ga", 0.6659, 0.6674, 0.0546], ["Ga", 0.8325, 0.9997, 0.0549], ["Ga", 0.6664, 0.1667, 0.0547], ["Ga", 0.8322, 0.4991, 0.0551], ["Ga", 0.9992, 0.8325, 0.0549], ["Ga", 0.0, 0.3329, 0.0547], ["N", 0.0, 0.5, 0.0685], ["N", 0.1667, 0.8333, 0.0685], ["N", 0.0, 0.0, 0.0685], ["N", 0.1667, 0.3333, 0.0685], ["N", 0.3333, 0.6667, 0.0685], ["N", 0.3333, 0.1667, 0.0685], ["N", 0.5, 0.5, 0.0685], ["N", 0.6667, 0.8333, 0.0685], ["N", 0.5, 0.0, 0.0685], ["N", 0.6667, 0.3333, 0.0685], ["N", 0.8333, 0.6667, 0.0685], ["N", 0.8333, 0.1667, 0.0685], ["Ga", 0.0, 0.5, 0.1098], ["Ga", 0.1667, 0.8333, 0.1098], ["Ga", 0.0, 0.0, 0.1098], ["Ga", 0.1667, 0.3333, 0.1098], ["Ga", 0.3333, 0.6667, 0.1098], ["Ga", 0.3333, 0.1667, 0.1098], ["Ga", 0.5, 0.5, 0.1098], ["Ga", 0.6667, 0.8333, 0.1098], ["Ga", 0.5, 0.0, 0.1098], ["Ga", 0.6667, 0.3333, 0.1098], ["Ga", 0.8333, 0.6667, 0.1098], ["Ga", 0.8333, 0.1667, 0.1098], ["N", 0.1667, 0.6667, 0.1234], ["N", 0.3333, 1.0, 0.1234], ["N", 0.1667, 0.1667, 0.1234], ["N", 0.3333, 0.5, 0.1234], ["N", 0.5, 0.8333, 0.1234], ["N", 0.5, 0.3333, 0.1234], ["N", 0.6667, 0.6667, 0.1234], ["N", 0.8333, 1.0, 0.1234], ["N", 0.6667, 0.1667, 0.1234], ["N", 0.8333, 0.5, 0.1234], ["N", 0.0, 0.8333, 0.1234], ["N", 1.0, 0.3333, 0.1234], ["Ga", 0.1667, 0.6667, 0.1648], ["Ga", 0.3333, 1.0, 0.1648], ["Ga", 0.1667, 0.1667, 0.1648], ["Ga", 0.3333, 0.5, 0.1648], ["Ga", 0.5, 0.8333, 0.1648], ["Ga", 0.5, 0.3333, 0.1648], ["Ga", 0.6667, 0.6667, 0.1648], ["Ga", 0.8333, 1.0, 0.1648], ["Ga", 0.6667, 0.1667, 0.1648], ["Ga", 0.8333, 0.5, 0.1648], ["Ga", 0.0, 0.8333, 0.1648], ["Ga", 1.0, 0.3333, 0.1648], ["N", 0.0, 0.5, 0.1783], ["N", 0.1667, 0.8333, 0.1783], ["N", 0.0, 0.0, 0.1783], ["N", 0.1667, 0.3333, 0.1783], ["N", 0.3333, 0.6667, 0.1783], ["N", 0.3333, 0.1667, 0.1783], ["N", 0.5, 0.5, 0.1783], ["N", 0.6667, 0.8333, 0.1783], ["N", 0.5, 0.0, 0.1783], ["N", 0.6667, 0.3333, 0.1783], ["N", 0.8333, 0.6667, 0.1783], ["N", 0.8333, 0.1667, 0.1783], ["Ga", 0.0, 0.5, 0.2197], ["Ga", 0.1667, 0.8333, 0.2197], ["Ga", 0.0, 0.0, 0.2197], ["Ga", 0.1667, 0.3333, 0.2197], ["Ga", 0.3333, 0.6667, 0.2197], ["Ga", 0.3333, 0.1667, 0.2197], ["Ga", 0.5, 0.5, 0.2197], ["Ga", 0.6667, 0.8333, 0.2197], ["Ga", 0.5, 0.0, 0.2197], ["Ga", 0.6667, 0.3333, 0.2197], ["Ga", 0.8333, 0.6667, 0.2197], ["Ga", 0.8333, 0.1667, 0.2197], ["N", 0.1667, 0.6667, 0.2332], ["N", 0.3333, 1.0, 0.2332], ["N", 0.1667, 0.1667, 0.2332], ["N", 0.3333, 0.5, 0.2332], ["N", 0.5, 0.8333, 0.2332], ["N", 0.5, 0.3333, 0.2332], ["N", 0.6667, 0.6667, 0.2332], ["N", 0.8333, 1.0, 0.2332], ["N", 0.6667, 0.1667, 0.2332], ["N", 0.8333, 0.5, 0.2332], ["N", 0.0, 0.8333, 0.2332], ["N", 1.0, 0.3333, 0.2332], ["H", 0.3333, 1.0, 0.2548], ["H", 0.1667, 0.1667, 0.2548], ["H", 0.3333, 0.5, 0.2548], ["H", 0.5, 0.8333, 0.2548], ["H", 0.6667, 0.6667, 0.2548], ["H", 0.6667, 0.1667, 0.2548], ["H", 0.8333, 0.5, 0.2548], ["H", 0.0, 0.8333, 0.2548], ["H", 1.0, 0.3333, 0.2548], ["O", 0.8368, 0.1693, 0.961], ["O", 0.4812, 0.5555, 0.9097], ["O", 0.6748, 0.2961, 0.6319], ["Ta", 0.0759, 0.0131, 0.7091], ["Sn", 0.9875, 0.7973, 0.7683], ["Ta", 0.4686, 0.1463, 0.9381], ["O", 0.7902, 0.7451, 0.7682], ["O", 0.2358, 0.7542, 0.8409], ["Sn", 0.3863, 0.599, 0.716], ["O", 0.3672, 0.3911, 0.7332], ["O", 0.5509, 0.7054, 0.7386], ["O", 0.7886, 0.254, 0.8646], ["Sn", 0.3913, 0.3623, 0.8857], ["Sn", 0.065, 0.332, 0.8137], ["O", 0.1723, 0.3277, 0.961], ["O", 0.8559, 0.2342, 0.8066], ["O", 0.8649, 0.692, 0.6333], ["Ta", 0.9402, 0.787, 0.8811], ["O", 0.0717, 0.4575, 0.8478], ["O", 0.3061, 0.1326, 0.962], ["O", 0.7833, 0.4538, 0.9205], ["O", 0.4805, 0.0211, 0.9624], ["O", 0.194, 0.8096, 0.6323], ["O", 0.0379, 0.7652, 0.9163], ["Sn", 0.0363, 0.6295, 0.8261], ["O", 0.5539, 0.2738, 0.824], ["O", 0.4627, 0.7108, 0.8616], ["Sn", 0.1321, 0.1087, 0.8416], ["Sn", 0.3214, 0.4816, 0.94], ["Sn", 0.7485, 0.3062, 0.8258], ["O", 0.9939, 0.3118, 0.6773], ["O", 0.3832, 0.1675, 0.6331], ["O", 0.6923, 0.7153, 0.6833], ["O", 0.7786, 0.6201, 0.9636], ["O", 0.2839, 0.6293, 0.9577], ["O", 0.6898, 0.909, 0.901], ["Sn", 0.1202, 0.6524, 0.9347], ["Ta", 0.449, 0.3709, 0.8206], ["Sn", 0.8535, 0.3413, 0.6559], ["O", 0.5841, 0.2596, 0.7438], ["O", 0.3117, 0.0332, 0.9151], ["O", 0.2218, 0.3642, 0.9016], ["Sn", 0.3521, 0.2969, 0.6949], ["O", 0.0598, 0.1187, 0.8042], ["Sn", 0.1304, 0.9596, 0.9374], ["O", 0.0346, 0.6534, 0.7533], ["O", 0.8616, 0.4994, 0.6813], ["O", 0.9902, 0.5118, 0.6325], ["O", 0.3282, 0.2101, 0.8568], ["O", 0.3841, 0.489, 0.6822], ["O", 0.4042, 0.9927, 0.6793], ["O", 0.9786, 0.0146, 0.6303], ["O", 0.2708, 0.7254, 0.9044], ["Ta", 0.0234, 0.1881, 0.6558], ["O", 0.1122, 0.3418, 0.7718], ["O", 0.1829, 0.7053, 0.6801], ["O", 0.3513, 0.2517, 0.7833], ["Sn", 0.6866, 0.0797, 0.8866], ["O", 0.374, 0.691, 0.6324], ["O", 0.4954, 0.9909, 0.6327], ["O", 0.1621, 0.8192, 0.9624], ["O", 0.4938, 0.3268, 0.9163], ["O", 0.21, 0.5611, 0.731], ["O", 0.5243, 0.4909, 0.8561], ["O", 0.1211, 0.9904, 0.755], ["Sn", 0.73, 0.7185, 0.7277], ["O", 0.6408, 0.1687, 0.9186], ["Ta", 0.6648, 0.5137, 0.9344], ["Sn", 0.519, 0.3848, 0.7572], ["O", 0.1706, 0.1813, 0.6764], ["O", 0.001, 0.9984, 0.9628], ["O", 0.9786, 0.9609, 0.9106], ["O", 0.0864, 0.5251, 0.7958], ["Ta", 0.3572, 0.794, 0.8697], ["Ta", 0.0544, 0.4974, 0.7546], ["O", 0.4964, 0.9833, 0.8698], ["O", 0.1555, 0.3126, 0.6302], ["O", 0.6738, 0.514, 0.7284], ["O", 0.8869, 0.3795, 0.7366], ["Sn", 0.7247, 0.3657, 0.7133], ["O", 0.6175, 0.3184, 0.9617], ["O", 0.5244, 0.3034, 0.683], ["O", 0.7947, 0.7906, 0.8595], ["O", 0.8361, 0.5017, 0.8173], ["O", 0.0294, 0.8583, 0.6734], ["O", 0.8848, 0.1794, 0.9087], ["O", 0.9752, 0.4983, 0.9623], ["O", 0.9654, 0.6517, 0.8649], ["Sn", 0.8446, 0.324, 0.9356], ["O", 0.4928, 0.4984, 0.9609], ["O", 0.0534, 0.7959, 0.8065], ["O", 0.5563, 0.4977, 0.7929], ["O", 0.0549, 0.1489, 0.7289], ["O", 0.9375, 0.8243, 0.7225], ["Sn", 0.0133, 0.6783, 0.659], ["O", 0.2686, 0.3612, 0.8244], ["Ta", 0.3441, 0.8211, 0.6597], ["Sn", 0.0349, 0.3375, 0.8818], ["Sn", 0.8536, 0.8484, 0.6565], ["O", 0.0852, 0.9368, 0.8613], ["O", 0.518, 0.5054, 0.6316], ["Sn", 0.1572, 0.1846, 0.7659], ["O", 0.6933, 0.2177, 0.6826], ["O", 0.6797, 0.8201, 0.6333], ["O", 0.7468, 0.6644, 0.9066], ["O", 0.2727, 0.1045, 0.7128], ["O", 0.9175, 0.0153, 0.6829], ["O", 0.0314, 0.4556, 0.9138], ["O", 0.6954, 0.8577, 0.9595], ["Sn", 0.5186, 0.6509, 0.6548], ["Sn", 0.619, 0.7043, 0.8806], ["O", 0.8587, 0.1854, 0.6321], ["Ta", 0.513, 0.1579, 0.6568], ["Sn", 0.8461, 0.9968, 0.9352], ["O", 0.022, 0.1953, 0.8545], ["O", 0.4467, 0.7501, 0.6832]]}, "structure_after_r2scan": {"lattice_angstrom": [[9.567, 5.524, 0.0], [-9.567, 5.524, 0.0], [0.0, 0.0, 47.287]], "sites_fractional": [["Ga", 0.004, 0.5025, 0.593], ["Ga", 0.1742, 0.8346, 0.5932], ["Ga", 0.0035, 0.003, 0.5922], ["Ga", 0.1709, 0.3345, 0.592], ["Ga", 0.3398, 0.6676, 0.5934], ["Ga", 0.3399, 0.1679, 0.5943], ["Ga", 0.5047, 0.5007, 0.5938], ["Ga", 0.6719, 0.8339, 0.5936], ["Ga", 0.5044, 0.9996, 0.5928], ["Ga", 0.6692, 0.3314, 0.593], ["Ga", 0.8378, 0.6682, 0.594], ["Ga", 0.8371, 0.1675, 0.593], ["N", 0.172, 0.6664, 0.5798], ["N", 0.3377, 0.0012, 0.5797], ["N", 0.1736, 0.167, 0.5798], ["N", 0.3379, 0.5014, 0.5797], ["N", 0.506, 0.8341, 0.5797], ["N", 0.5043, 0.3342, 0.5801], ["N", 0.6724, 0.6681, 0.5799], ["N", 0.8349, 0.0007, 0.5792], ["N", 0.6701, 0.1658, 0.5794], ["N", 0.8351, 0.5007, 0.5802], ["N", 0.0063, 0.8354, 0.5804], ["N", 0.003, 0.3359, 0.5794], ["Ga", 0.1675, 0.6665, 0.5385], ["Ga", 0.3338, 0.0004, 0.5386], ["Ga", 0.1681, 0.1666, 0.5385], ["Ga", 0.3342, 0.5006, 0.5386], ["Ga", 0.5011, 0.8336, 0.5386], ["Ga", 0.5004, 0.3335, 0.5388], ["Ga", 0.6675, 0.6669, 0.5388], ["Ga", 0.8328, 0.9999, 0.5383], ["Ga", 0.6671, 0.1664, 0.5384], ["Ga", 0.8332, 0.5002, 0.5387], ["Ga", 0.0008, 0.8335, 0.5388], ["Ga", 0.0001, 0.3338, 0.5384], ["N", 0.0, 0.5, 0.5249], ["N", 0.1667, 0.8333, 0.5249], ["N", 0.0, 0.0, 0.5249], ["N", 0.1667, 0.3333, 0.5249], ["N", 0.3333, 0.6667, 0.5249], ["N", 0.3333, 0.1667, 0.5249], ["N", 0.5, 0.5, 0.5249], ["N", 0.6667, 0.8333, 0.5249], ["N", 0.5, 0.0, 0.5249], ["N", 0.6667, 0.3333, 0.5249], ["N", 0.8333, 0.6667, 0.5249], ["N", 0.8333, 0.1667, 0.5249], ["Ga", 0.0, 0.5, 0.4835], ["Ga", 0.1667, 0.8333, 0.4835], ["Ga", 0.0, 0.0, 0.4835], ["Ga", 0.1667, 0.3333, 0.4835], ["Ga", 0.3333, 0.6667, 0.4835], ["Ga", 0.3333, 0.1667, 0.4835], ["Ga", 0.5, 0.5, 0.4835], ["Ga", 0.6667, 0.8333, 0.4835], ["Ga", 0.5, 0.0, 0.4835], ["Ga", 0.6667, 0.3333, 0.4835], ["Ga", 0.8333, 0.6667, 0.4835], ["Ga", 0.8333, 0.1667, 0.4835], ["N", 0.1667, 0.6667, 0.47], ["N", 0.3333, 1.0, 0.47], ["N", 0.1667, 0.1667, 0.47], ["N", 0.3333, 0.5, 0.47], ["N", 0.5, 0.8333, 0.47], ["N", 0.5, 0.3333, 0.47], ["N", 0.6667, 0.6667, 0.47], ["N", 0.8333, 1.0, 0.47], ["N", 0.6667, 0.1667, 0.47], ["N", 0.8333, 0.5, 0.47], ["N", 0.0, 0.8333, 0.47], ["N", 1.0, 0.3333, 0.47], ["Ga", 0.1667, 0.6667, 0.4286], ["Ga", 0.3333, 1.0, 0.4286], ["Ga", 0.1667, 0.1667, 0.4286], ["Ga", 0.3333, 0.5, 0.4286], ["Ga", 0.5, 0.8333, 0.4286], ["Ga", 0.5, 0.3333, 0.4286], ["Ga", 0.6667, 0.6667, 0.4286], ["Ga", 0.8333, 1.0, 0.4286], ["Ga", 0.6667, 0.1667, 0.4286], ["Ga", 0.8333, 0.5, 0.4286], ["Ga", 0.0, 0.8333, 0.4286], ["Ga", 1.0, 0.3333, 0.4286], ["N", 0.0, 0.5, 0.415], ["N", 0.1667, 0.8333, 0.415], ["N", 0.0, 0.0, 0.415], ["N", 0.1667, 0.3333, 0.415], ["N", 0.3333, 0.6667, 0.415], ["N", 0.3333, 0.1667, 0.415], ["N", 0.5, 0.5, 0.415], ["N", 0.6667, 0.8333, 0.415], ["N", 0.5, 0.0, 0.415], ["N", 0.6667, 0.3333, 0.415], ["N", 0.8333, 0.6667, 0.415], ["N", 0.8333, 0.1667, 0.415], ["Ga", 0.0, 0.5, 0.3736], ["Ga", 0.1667, 0.8333, 0.3736], ["Ga", 0.0, 0.0, 0.3736], ["Ga", 0.1667, 0.3333, 0.3736], ["Ga", 0.3333, 0.6667, 0.3736], ["Ga", 0.3333, 0.1667, 0.3736], ["Ga", 0.5, 0.5, 0.3736], ["Ga", 0.6667, 0.8333, 0.3736], ["Ga", 0.5, 0.0, 0.3736], ["Ga", 0.6667, 0.3333, 0.3736], ["Ga", 0.8333, 0.6667, 0.3736], ["Ga", 0.8333, 0.1667, 0.3736], ["N", 0.1667, 0.6667, 0.3601], ["N", 0.3333, 1.0, 0.3601], ["N", 0.1667, 0.1667, 0.3601], ["N", 0.3333, 0.5, 0.3601], ["N", 0.5, 0.8333, 0.3601], ["N", 0.5, 0.3333, 0.3601], ["N", 0.6667, 0.6667, 0.3601], ["N", 0.8333, 1.0, 0.3601], ["N", 0.6667, 0.1667, 0.3601], ["N", 0.8333, 0.5, 0.3601], ["N", 0.0, 0.8333, 0.3601], ["N", 1.0, 0.3333, 0.3601], ["H", 0.3333, 1.0, 0.3385], ["H", 0.1667, 0.1667, 0.3385], ["H", 0.3333, 0.5, 0.3385], ["H", 0.5, 0.8333, 0.3385], ["H", 0.6667, 0.6667, 0.3385], ["H", 0.6667, 0.1667, 0.3385], ["H", 0.8333, 0.5, 0.3385], ["H", 0.0, 0.8333, 0.3385], ["H", 1.0, 0.3333, 0.3385], ["Ga", 0.9939, 0.4989, 0.0013], ["Ga", 0.1646, 0.8322, 0.0016], ["Ga", 0.9971, 0.0003, 0.0019], ["Ga", 0.1638, 0.332, 0.9993], ["Ga", 0.3259, 0.6637, 0.9982], ["Ga", 0.3262, 0.1644, 0.0007], ["Ga", 0.4975, 0.5008, 0.0008], ["Ga", 0.6694, 0.8378, 0.9973], ["Ga", 0.4952, 0.0001, 0.9999], ["Ga", 0.6565, 0.3314, 0.0003], ["Ga", 0.8254, 0.6627, 0.0007], ["Ga", 0.8309, 0.1678, 0.0002], ["N", 0.1633, 0.6647, 0.0136], ["N", 0.3294, 0.999, 0.0145], ["N", 0.163, 0.167, 0.0143], ["N", 0.3302, 0.5015, 0.013], ["N", 0.4963, 0.8312, 0.011], ["N", 0.4924, 0.3321, 0.0142], ["N", 0.6624, 0.6698, 0.0136], ["N", 0.831, 0.0023, 0.0138], ["N", 0.6633, 0.167, 0.0133], ["N", 0.8256, 0.4962, 0.0141], ["N", 0.9948, 0.8298, 0.0134], ["N", 0.9981, 0.3339, 0.0134], ["Ga", 0.1669, 0.6664, 0.055], ["Ga", 0.3333, 0.0003, 0.0552], ["Ga", 0.1667, 0.1673, 0.0551], ["Ga", 0.3328, 0.5004, 0.0544], ["Ga", 0.4997, 0.8327, 0.0536], ["Ga", 0.499, 0.3332, 0.0551], ["Ga", 0.666, 0.6677, 0.0547], ["Ga", 0.8325, 0.0001, 0.0549], ["Ga", 0.6664, 0.1669, 0.0547], ["Ga", 0.832, 0.4993, 0.0551], ["Ga", 0.9991, 0.8326, 0.055], ["Ga", 0.0001, 0.3331, 0.0547], ["N", 0.0, 0.5, 0.0685], ["N", 0.1667, 0.8333, 0.0685], ["N", 0.0, 0.0, 0.0685], ["N", 0.1667, 0.3333, 0.0685], ["N", 0.3333, 0.6667, 0.0685], ["N", 0.3333, 0.1667, 0.0685], ["N", 0.5, 0.5, 0.0685], ["N", 0.6667, 0.8333, 0.0685], ["N", 0.5, 0.0, 0.0685], ["N", 0.6667, 0.3333, 0.0685], ["N", 0.8333, 0.6667, 0.0685], ["N", 0.8333, 0.1667, 0.0685], ["Ga", 0.0, 0.5, 0.1098], ["Ga", 0.1667, 0.8333, 0.1098], ["Ga", 0.0, 0.0, 0.1098], ["Ga", 0.1667, 0.3333, 0.1098], ["Ga", 0.3333, 0.6667, 0.1098], ["Ga", 0.3333, 0.1667, 0.1098], ["Ga", 0.5, 0.5, 0.1098], ["Ga", 0.6667, 0.8333, 0.1098], ["Ga", 0.5, 0.0, 0.1098], ["Ga", 0.6667, 0.3333, 0.1098], ["Ga", 0.8333, 0.6667, 0.1098], ["Ga", 0.8333, 0.1667, 0.1098], ["N", 0.1667, 0.6667, 0.1234], ["N", 0.3333, 1.0, 0.1234], ["N", 0.1667, 0.1667, 0.1234], ["N", 0.3333, 0.5, 0.1234], ["N", 0.5, 0.8333, 0.1234], ["N", 0.5, 0.3333, 0.1234], ["N", 0.6667, 0.6667, 0.1234], ["N", 0.8333, 1.0, 0.1234], ["N", 0.6667, 0.1667, 0.1234], ["N", 0.8333, 0.5, 0.1234], ["N", 0.0, 0.8333, 0.1234], ["N", 1.0, 0.3333, 0.1234], ["Ga", 0.1667, 0.6667, 0.1648], ["Ga", 0.3333, 1.0, 0.1648], ["Ga", 0.1667, 0.1667, 0.1648], ["Ga", 0.3333, 0.5, 0.1648], ["Ga", 0.5, 0.8333, 0.1648], ["Ga", 0.5, 0.3333, 0.1648], ["Ga", 0.6667, 0.6667, 0.1648], ["Ga", 0.8333, 1.0, 0.1648], ["Ga", 0.6667, 0.1667, 0.1648], ["Ga", 0.8333, 0.5, 0.1648], ["Ga", 0.0, 0.8333, 0.1648], ["Ga", 1.0, 0.3333, 0.1648], ["N", 0.0, 0.5, 0.1783], ["N", 0.1667, 0.8333, 0.1783], ["N", 0.0, 0.0, 0.1783], ["N", 0.1667, 0.3333, 0.1783], ["N", 0.3333, 0.6667, 0.1783], ["N", 0.3333, 0.1667, 0.1783], ["N", 0.5, 0.5, 0.1783], ["N", 0.6667, 0.8333, 0.1783], ["N", 0.5, 0.0, 0.1783], ["N", 0.6667, 0.3333, 0.1783], ["N", 0.8333, 0.6667, 0.1783], ["N", 0.8333, 0.1667, 0.1783], ["Ga", 0.0, 0.5, 0.2197], ["Ga", 0.1667, 0.8333, 0.2197], ["Ga", 0.0, 0.0, 0.2197], ["Ga", 0.1667, 0.3333, 0.2197], ["Ga", 0.3333, 0.6667, 0.2197], ["Ga", 0.3333, 0.1667, 0.2197], ["Ga", 0.5, 0.5, 0.2197], ["Ga", 0.6667, 0.8333, 0.2197], ["Ga", 0.5, 0.0, 0.2197], ["Ga", 0.6667, 0.3333, 0.2197], ["Ga", 0.8333, 0.6667, 0.2197], ["Ga", 0.8333, 0.1667, 0.2197], ["N", 0.1667, 0.6667, 0.2332], ["N", 0.3333, 1.0, 0.2332], ["N", 0.1667, 0.1667, 0.2332], ["N", 0.3333, 0.5, 0.2332], ["N", 0.5, 0.8333, 0.2332], ["N", 0.5, 0.3333, 0.2332], ["N", 0.6667, 0.6667, 0.2332], ["N", 0.8333, 1.0, 0.2332], ["N", 0.6667, 0.1667, 0.2332], ["N", 0.8333, 0.5, 0.2332], ["N", 0.0, 0.8333, 0.2332], ["N", 1.0, 0.3333, 0.2332], ["H", 0.3333, 1.0, 0.2548], ["H", 0.1667, 0.1667, 0.2548], ["H", 0.3333, 0.5, 0.2548], ["H", 0.5, 0.8333, 0.2548], ["H", 0.6667, 0.6667, 0.2548], ["H", 0.6667, 0.1667, 0.2548], ["H", 0.8333, 0.5, 0.2548], ["H", 0.0, 0.8333, 0.2548], ["H", 1.0, 0.3333, 0.2548], ["O", 0.8383, 0.1753, 0.9607], ["O", 0.4899, 0.5626, 0.9108], ["O", 0.672, 0.2973, 0.6319], ["Ta", 0.0702, 0.0166, 0.7095], ["Sn", 0.9897, 0.8067, 0.7686], ["Ta", 0.4705, 0.1501, 0.9379], ["O", 0.7884, 0.7363, 0.7685], ["O", 0.2446, 0.7696, 0.8409], ["Sn", 0.3895, 0.6276, 0.7149], ["O", 0.3535, 0.3561, 0.7374], ["O", 0.5491, 0.7025, 0.7391], ["O", 0.799, 0.2607, 0.8647], ["Sn", 0.3941, 0.3704, 0.8854], ["Sn", 0.0825, 0.3527, 0.814], ["O", 0.1736, 0.3313, 0.9608], ["O", 0.8726, 0.2579, 0.8068], ["O", 0.8642, 0.692, 0.6332], ["Ta", 0.9429, 0.7918, 0.8817], ["O", 0.0813, 0.4709, 0.8487], ["O", 0.3093, 0.1379, 0.9618], ["O", 0.7808, 0.4581, 0.92], ["O", 0.4831, 0.0246, 0.9619], ["O", 0.1925, 0.8124, 0.6318], ["O", 0.0379, 0.7686, 0.9168], ["Sn", 0.0467, 0.6469, 0.826], ["O", 0.5682, 0.2932, 0.8251], ["O", 0.4649, 0.717, 0.8625], ["Sn", 0.1297, 0.1056, 0.8407], ["Sn", 0.3236, 0.4856, 0.9402], ["Sn", 0.7602, 0.3232, 0.8264], ["O", 0.9913, 0.3135, 0.6769], ["O", 0.3798, 0.1675, 0.6327], ["O", 0.6927, 0.7141, 0.6837], ["O", 0.7792, 0.625, 0.9632], ["O", 0.2853, 0.6323, 0.9577], ["O", 0.6932, 0.9147, 0.901], ["Sn", 0.1222, 0.6563, 0.9349], ["Ta", 0.4556, 0.3875, 0.8203], ["Sn", 0.8509, 0.342, 0.6556], ["O", 0.5906, 0.251, 0.7442], ["O", 0.3123, 0.0375, 0.915], ["O", 0.2279, 0.3773, 0.9014], ["Sn", 0.3476, 0.2954, 0.6966], ["O", 0.0741, 0.1409, 0.8039], ["Sn", 0.1325, 0.9633, 0.9377], ["O", 0.0424, 0.6666, 0.7541], ["O", 0.8616, 0.501, 0.6814], ["O", 0.9875, 0.5124, 0.6323], ["O", 0.3265, 0.2255, 0.8547], ["O", 0.3911, 0.4955, 0.6862], ["O", 0.4041, 0.9938, 0.6789], ["O", 0.9771, 0.0151, 0.6303], ["O", 0.272, 0.7317, 0.9047], ["Ta", 0.0219, 0.1897, 0.6555], ["O", 0.1195, 0.3565, 0.7714], ["O", 0.185, 0.704, 0.6787], ["O", 0.3549, 0.2468, 0.787], ["Sn", 0.6916, 0.0864, 0.8867], ["O", 0.3753, 0.692, 0.6324], ["O", 0.4927, 0.9925, 0.632], ["O", 0.1651, 0.8234, 0.9624], ["O", 0.4928, 0.3292, 0.9158], ["O", 0.2109, 0.5702, 0.7306], ["O", 0.5319, 0.5036, 0.8571], ["O", 0.1173, 0.0013, 0.7553], ["Sn", 0.7261, 0.7098, 0.7282], ["O", 0.6441, 0.1754, 0.9183], ["Ta", 0.6633, 0.5194, 0.9343], ["Sn", 0.5199, 0.3684, 0.7586], ["O", 0.1694, 0.1885, 0.6767], ["O", 0.0027, 0.0013, 0.9628], ["O", 0.9837, 0.9689, 0.9106], ["O", 0.1011, 0.5441, 0.7963], ["Ta", 0.3612, 0.8023, 0.8703], ["Ta", 0.0599, 0.5084, 0.7556], ["O", 0.5017, 0.9912, 0.8702], ["O", 0.1532, 0.3137, 0.6299], ["O", 0.6642, 0.504, 0.7281], ["O", 0.8913, 0.3913, 0.7377], ["Sn", 0.728, 0.3657, 0.7137], ["O", 0.6196, 0.3218, 0.9614], ["O", 0.5176, 0.302, 0.6832], ["O", 0.7995, 0.7983, 0.8596], ["O", 0.8481, 0.5179, 0.8164], ["O", 0.0264, 0.8559, 0.6736], ["O", 0.8889, 0.1841, 0.9085], ["O", 0.9761, 0.5031, 0.9623], ["O", 0.9704, 0.6595, 0.8649], ["Sn", 0.8441, 0.3307, 0.9358], ["O", 0.4924, 0.4982, 0.9613], ["O", 0.0592, 0.814, 0.807], ["O", 0.5605, 0.501, 0.7908], ["O", 0.0602, 0.1604, 0.7286], ["O", 0.9336, 0.8281, 0.7231], ["Sn", 0.012, 0.6779, 0.659], ["O", 0.2911, 0.4028, 0.8219], ["Ta", 0.344, 0.8261, 0.658], ["Sn", 0.0355, 0.3443, 0.8816], ["Sn", 0.8531, 0.848, 0.6566], ["O", 0.0907, 0.9423, 0.8618], ["O", 0.5081, 0.5013, 0.632], ["Sn", 0.1722, 0.2042, 0.7649], ["O", 0.6921, 0.2206, 0.6828], ["O", 0.6792, 0.817, 0.6334], ["O", 0.7511, 0.6712, 0.9064], ["O", 0.2645, 0.0937, 0.7108], ["O", 0.9153, 0.0159, 0.6826], ["O", 0.0291, 0.4606, 0.9136], ["O", 0.6988, 0.8631, 0.9592], ["Sn", 0.5192, 0.65, 0.6554], ["Sn", 0.6225, 0.7105, 0.8806], ["O", 0.8552, 0.1849, 0.632], ["Ta", 0.5092, 0.1607, 0.6567], ["Sn", 0.8498, 0.0033, 0.9352], ["O", 0.0393, 0.2102, 0.8543], ["O", 0.4556, 0.7625, 0.6822]]}, "definitions": "The barrier for holes is the channel's valence edge less the insulator's, and that for electrons is the insulator's conduction edge less the channel's. By our own rule, the glass's valence edge passes over one filled level for every 20 anions, which in oxides usually puts it 0.2 to 0.7 eV under the highest, and with nitrogen can put it further. Its conduction edge passes over up to as many empty levels that are spread over fewer than ten atoms.", "run_times": ["r²SCAN and HSE06 on the channel's crystal (4 atoms): 11 s on 16 vCPUs (Intel Xeon).", "melt, quench and vibrations of the glass with PET-MAD, 6 runs (104 atoms): 1,802 to 2,399 s each on 4 vCPUs (AMD EPYC).", "r²SCAN relaxation of the glass in the DFT code, 6 runs (104 atoms): 273 to 554 s each on 16 vCPUs (Intel Xeon).", "levels of the glass in the DFT code, once with HSE06 and twice with dielectric-dependent PBE0, 6 runs (104 atoms): 422 to 854 s each on 16 vCPUs (Intel Xeon).", "melt and quench of the insulator on the channel with PET-MAD, 10 runs (284 atoms): 548 to 3,017 s each on 16 vCPUs (AMD EPYC, Intel Xeon).", "r²SCAN relaxation of the stack in the DFT code, 10 runs (374 atoms): 491 to 1,434 s each on 16 vCPUs (Intel Xeon)."]}